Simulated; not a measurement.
{"formula": "I4Cl", "space_group": "P1", "property": "Bader charges", "method": {"name": "r²SCAN+rVV10, with Bader's analysis of the density", "program": "our DFT code", "known_error": "In our tests on over 100 crystals, our DFT code's and VASP's mean charges of an element differed by 0.01 e in the median, and by about 0.3 e at most, in perchlorates, where our DFT code's match a calculation with all the electrons."}, "notes": ["Sites are numbered by element in the order of the structure's list, and are given only where an element's atoms differ by 0.05 e or more.", "A Bader charge is not an oxidation state: in a salt it's usually smaller, and in an alloy it also counts how the atoms share the space.", "Our own script averages the atoms' charges, and gives any maximum of the density on a bond between two like atoms of a non-metal or metalloid to those atoms.", "The values leave out spin–orbit coupling.", "The remaining notes are on the crystal's structure and ground state.", "With spin–orbit coupling a gap in r²SCAN+rVV10 is usually too narrow, so it needn't be nearer the real one than the gap without."], "caution": "The crystal's structure or ground state is in some doubt; see the notes after the results.", "structure": {"cell": {"a": 4.463, "b": 7.415, "c": 13.484, "alpha": 66.09, "beta": 84.81, "gamma": 87.69}, "sites": [["I", "1a", 0, 0, 0], ["I", "1a", 0.2746, 0.4025, -0.0913], ["I", "1a", 0.0467, 0.5709, 0.6998], ["I", "1a", -0.1777, 0.7826, 0.4804], ["I", "1a", 0.2992, 0.2704, 0.3034], ["I", "1a", 0.6091, 0.5126, 0.3962], ["I", "1a", 0.6639, 0.1257, 0.1645], ["I", "1a", 0.575, 1.159, 0.6251], ["Cl", "1a", -0.2381, 0.6716, 0.0784], ["Cl", "1a", 0.5344, -0.0962, 0.8069]], "relaxed_in": "r²SCAN+rVV10", "starting_structure": "a calculated one from the Alexandria database"}, "values": {"mean_charges_e": {"I": 0.11, "Cl": -0.43}, "charges_of_unlike_sites_e": {"I1": 0.44, "I2": -0.01, "I3": 0.08, "I4": -0.05, "I5": -0.03, "I6": 0.11, "I7": 0.06, "I8": 0.27}, "mean_basin_volumes_Å3": {"I": 41.9, "Cl": 33.6}}, "ground_state": {"method": "r²SCAN+rVV10", "program": "our DFT code", "energy_above_hull_meV_per_atom": 40, "magnetic_order": "none"}, "notes_on_the_results": {"notes": ["The remaining notes are on the crystal's structure and ground state.", "The crystal's relaxation moved far from the starting structure.", "At its size, the gap in r²SCAN+rVV10 is typically 20 to 40% too narrow, by our tests, and can be under half the real one."]}, "run_times": {"this_property": ["Our DFT code, r²SCAN+rVV10 single point with Bader charges (10 atoms, 120 k-points): 32 s on 16 vCPUs (Intel Xeon)."]}}